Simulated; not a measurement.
{"formula": "LiAgSiF6", "space_group": "P-31c", "property": "refractive index and optical absorption", "method": {"name": "r²SCAN by independent particles, moved to HSE06's gap, without excitons, local fields, phonons or spin–orbit coupling", "program": "dft", "known_error": "In our tests on 54 crystals with direct gaps over 1.2 eV, it missed the refractive index measured below the gap by 3% on average, while Abbe numbers were about a quarter too high, and absorption near the edge was often only half the measured."}, "notes": ["The onsets rest on HSE06's gap, which is too narrow in such halides, and leave out excitons, which lower a real edge and so take back part of that error. In our tests on five, that gap lay from 1.5 eV under the measured edge of absorption to 0.3 above it.", "The remaining notes are on the crystal's structure and ground state.", "r²SCAN puts Cu's and Ag's filled d levels too high, so such a compound's gap is typically 1 to 2 eV too narrow, and can close."], "caution": "Some of these results are doubtful; see the notes after them.", "values": {"refractive_index_at_long_wavelengths": 1.43, "electronic_permittivity": 2.03, "refractive_index_at_589_nm": 1.43, "birefringence_at_long_wavelengths": 0.002, "birefringence_at_589_nm": 0.002, "abbe_number": 100, "onset_of_direct_absorption_at_1_per_μm_eV": 6.09, "onset_above_band_gap_eV": 0.69, "onset_of_direct_absorption_at_10_per_μm_eV": 9.09, "direct_absorption_at_589_nm_per_μm": 0, "efficiency_of_an_ideal_solar_cell_0.5_μm_thick_by_direct_absorption_percent": 0.0}, "structure": {"cell": {"a": 4.971, "c": 10.345}, "sites": [["Li", "2c", "1/3", "2/3", 0.25], ["Ag", "2b", 0, 0, 0], ["Si", "2d", "2/3", "1/3", 0.25], ["F", "12i", 0.0457, 0.3948, 0.6563]], "relaxed_in": "r²SCAN", "starting_structure": "a calculated one from the Alexandria database"}, "ground_state": {"method": "r²SCAN", "program": "dft", "energy_above_hull_meV_per_atom": 8, "magnetic_order": "none"}, "notes_on_the_results": {"notes": ["Every transition is moved up by 1.62 eV, which makes the least direct gap 5.41 eV, as in HSE06. That is also its band gap, to within 0.02 eV.", "The transition across r²SCAN's least direct gap, at Γ, is forbidden or nearly so: its Kane energy 2|p|²/m is under 0.01 eV. No transition at that point up to 3.0 eV higher has a mean Kane energy of 1 eV.", "Direct absorption that is under 1 per μm, but can still matter in a thick piece, begins at the least direct gap of 5.41 eV.", "Some polarisation reaches 1 per μm at 6.01 eV, and at 6.17 eV all of them do, a spread of 0.16 eV. By axis, it is first reached at 6.17 eV across c and 6.01 eV along c.", "Up to 12 eV, the mean ε₂, smoothed by 0.1 eV, has peaks of 1.2 at 10.2 eV and 1.2 at 11.0 eV.", "Spin–orbit coupling, which is left out, narrows the band gap by 0.09 eV, and may move the onsets by as much."]}, "run_times": {"this_property": ["HSE06 single point (18 atoms, 32 k-points): 16 s on 16 vCPUs (Intel Xeon).", "r²SCAN single point with independent-particle optics (18 atoms, 108 k-points, 118 bands, k·p interpolation between the k-points): 25 s on 4 vCPUs (AMD EPYC).", "r²SCAN single point with independent-particle optics (18 atoms, 108 k-points, 1 k-point for the optics, 30 empty bands): 7 s on 4 vCPUs (AMD EPYC).", "Together these used 6.4 vCPU-minutes."]}}